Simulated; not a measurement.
{"formula": "KLa2NbO6", "space_group": "C2/m", "property": "effective masses", "method": {"name": "r²SCAN without spin–orbit coupling or phonons, as the bare bands' conductivity masses, averaged over each edge's carriers at 300 K", "program": "The DFT code and BoltzTraP2 26.3.1", "known_error": "We have no test on bands as narrow as its holes', whose masses depend strongly on the functional, and whose real carriers often hop as small polarons, while in our tests the electrons' masses of 12 semiconductors were 8% off HSE06's."}, "notes": ["A carrier's mass is the harmonic mean over directions.", "The distance to the next band is the least at one k-point, among the states within 0.1 eV of the edge.", "Coordinates of k are in the reciprocal axes of the conventional cell.", "The remaining notes are on the crystal's structure and ground state.", "In a wide-gap oxide of Ti, V, Nb, Ta, Mo or W, the gap in r²SCAN is typically 0 to 15% below the measured edge of absorption, by our tests."], "values": {"electron_mass_mₑ": 2.8, "electron_masses_by_direction_mₑ": {"along b": 1.4, "at 6° from the normal to the bc plane": 4.0, "at 6° from c": 10}, "electron_density_of_states_mass_mₑ": 4.3, "effective_density_of_conduction_states_at_300_K_per_cm3": 2.2e+20, "conduction_bottom_at": "near k = (0.83, 0, 0.17)", "distance_to_the_next_conduction_band_eV": 0.15, "hole_mass_mₑ": 6.2, "hole_masses_by_direction_mₑ": {"along b": 3.6, "along a": 5.8, "normal to the ab plane": 30}, "hole_density_of_states_mass_mₑ": 13, "effective_density_of_valence_states_at_300_K_per_cm3": 1.1e+21, "valence_top_at": "zone-boundary point k = (0.5, 0.5, −0.5)", "distance_to_the_next_valence_band_eV": 0.01}, "structure": {"cell": {"a": 12.763, "b": 5.788, "c": 8.9, "beta": 106.1}, "sites": [["K", "4i", 0.1149, 0, 0.4818], ["La", "4i", 0.1299, 0, 0.9279], ["La", "4i", 0.4105, 0, 0.7931], ["Nb", "4i", 0.3411, 0, 0.2973], ["O", "4g", 0, 0.2524, 0], ["O", "4i", 0.3224, 0, 0.4942], ["O", "8j", 0.0489, 0.2702, 0.7058], ["O", "8j", 0.2375, 0.2307, 0.1691]], "relaxed_in": "r²SCAN", "starting_structure": "a calculated one from the Materials Project"}, "ground_state": {"method": "r²SCAN", "program": "dft", "energy_above_hull_meV_per_atom": 0, "magnetic_order": "none"}, "notes_on_the_results": {"notes": ["The valence band comes within 0.02 eV of its top at a point near k = (0.83, 0, 0.17) too."]}, "run_times": {"this_property": ["r²SCAN single point with band energies, 4 runs (20 atoms, 30 k-points): from 11 s (bands at 57 k-points) to 34 s (bands at 320 k-points) on 16 vCPUs (AMD EPYC), summing to 1.8 min.", "r²SCAN single point with band energies, 2 runs (20 atoms, 30 k-points): 12 s (bands at 1 k-point) and 19 s (bands at 23 k-points) on 4 vCPUs (AMD EPYC).", "BoltzTraP2, band interpolation and Boltzmann transport (20 atoms, 10 bands, 337 irreducible k-points): 7 s on 4 vCPUs (Intel Xeon).", "Together these used 32 vCPU-minutes."]}}